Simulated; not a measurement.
{"formula": "In15SnO24", "space_group": "C2", "property": "Bader charges", "method": {"name": "r²SCAN, with Bader's analysis of the density", "program": "our DFT code", "known_error": "In our tests on over 100 crystals, our DFT code's and VASP's mean charges of an element differed by 0.01 e in the median, and by about 0.3 e at most, in perchlorates, where our DFT code's match a calculation with all the electrons."}, "notes": ["A Bader charge is not an oxidation state: in a salt it's usually smaller, and in an alloy it also counts how the atoms share the space.", "Our own script averages the atoms' charges, and gives any maximum of the density on a bond between two like atoms of a non-metal or metalloid to those atoms.", "Electrons between the atoms, as in an electride, count as an atom's unless the density has a maximum there.", "The values leave out spin–orbit coupling."], "structure": {"cell": {"a": 14.371, "b": 10.167, "c": 10.181, "beta": 134.89}, "sites": [["In", "2a", 0, -0.0001, 0], ["In", "2a", 0, 0.5, 0], ["In", "2b", 0, 0.4339, 0.5], ["In", "4c", 0, 0.7164, 0.2493], ["In", "4c", 0.0017, 0.2166, 0.7517], ["In", "4c", 0.2165, 0.4681, 0.9667], ["In", "4c", 0.2173, 0.9664, 0.466], ["In", "4c", 0.2491, 0.2161, 0.2163], ["In", "4c", 0.2498, 0.7168, 0.2825], ["Sn", "2b", 0, 0.9321, 0.5], ["O", "4c", 0.0916, 0.0797, 0.486], ["O", "4c", 0.0957, 0.5868, 0.7055], ["O", "4c", 0.0957, 0.8491, 0.207], ["O", "4c", 0.098, 0.3488, 0.9885], ["O", "4c", 0.1271, 0.8645, 0.7758], ["O", "4c", 0.1319, 0.0764, 0.9785], ["O", "4c", 0.1317, 0.3537, 0.4774], ["O", "4c", 0.134, 0.5766, 0.2881], ["O", "4c", 0.1346, 0.8147, 0.5212], ["O", "4c", 0.1392, 0.6223, 0.0209], ["O", "4c", 0.1408, 0.1221, 0.2614], ["O", "4c", 0.1411, 0.3136, 0.7597]], "relaxed_in": "r²SCAN", "starting_structure": "a calculated one from the Alexandria database"}, "values": {"mean_charges_e": {"In": 1.93, "Sn": 2.47, "O": -1.31}, "mean_basin_volumes_Å3": {"In": 12.5, "Sn": 11.1, "O": 13.7}}, "ground_state": {"method": "r²SCAN", "program": "our DFT code", "energy_above_hull_meV_per_atom": 5, "magnetic_order": "none"}, "notes_on_the_results": {"notes": ["The remaining notes are on the crystal's structure and ground state.", "The ground state's Fermi level lies about 1.7 eV above a gap of about 1.5 eV, with 1 electron between them for every 40 atoms."]}, "run_times": {"this_property": ["Our DFT code, r²SCAN single point with Bader charges (40 atoms, 192 k-points): 71 s on 16 vCPUs (AMD EPYC)."]}}